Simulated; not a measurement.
{"formula": "PbAlO(BO3)", "space_group": "Pnma", "property": "the elastic constants, and the bulk, shear and Young's moduli", "method": {"name": "small strains, starting from the crystal as relaxed in BEEF-vdW", "program": "VASP 6.6.1", "run_in": "BEEF-vdW", "as_run": ["VASP strained the relaxed crystal, in BEEF-vdW."], "by_quantity": ["bulk modulus: BEEF-vdW, Hill's mean"], "in_general": "The cell is strained slightly along each independent direction, its atoms are relaxed, and the elastic constants are read from the stresses, in the ground state's own method and magnetic order. The moduli are Hill's means for a dense polycrystal at 0 K. They say how a perfect crystal gives at first, and nothing of when it yields or breaks. Our DFT code, VASP or ABINIT gives the forces and stresses, and our own scripts fit the constants to them. Outside our DFT code they also relax the atoms, and they correct VASP's stress for its cutoff."}, "notes": ["VASP strained the relaxed crystal, in BEEF-vdW."], "caution": "Some of these results are doubtful; see the notes after them.", "values": {"bulk_modulus_in_GPa": 68, "shear_modulus_in_GPa": 42, "Young's_modulus_in_GPa": 105}, "structure": {"cell": {"a": 7.037, "b": 5.833, "c": 8.231}, "sites": [["Pb", "4c", 0.0628, 0.25, 0.3598], ["Al", "4a", 0, 0, 0], ["B", "4c", 0.2713, 0.25, 0.756], ["O", "4c", 0.1686, 0.25, 0.8997], ["O", "4c", 0.403, 0.25, 0.3921], ["O", "8d", 0.1748, 0.5451, 0.1829]], "relaxed_in": "BEEF-vdW", "starting_structure": "a measured one from the Crystallography Open Database"}, "notes_on_the_results": {"notes": ["Elastic constants in GPa (atoms relaxed under strains of about 1%, x along a and y in the plane of a and b): C₁₁ = 64.9, C₁₂ = 27.6, C₁₃ = 72.2, C₂₂ = 212, C₂₃ = 59.1, C₃₃ = 131, C₄₄ = 78.9, C₅₅ = 64.2, C₆₆ = 49.8.", "A polycrystal, by Hill's mean: bulk modulus 68.3 GPa, shear modulus 42.4 GPa, Young's modulus 105 GPa, Poisson's ratio 0.24. The crystal is so anisotropic that the mean is only a rough guide, since Reuss's and Voigt's bounds put the bulk modulus between 56.0 and 80.6 GPa and the shear modulus between 29.5 and 55.2 GPa."]}, "run_times": {"this_calculation": ["The learned potential PET-OMat, finite-difference Hessian to precondition DFT's relaxation, 7 runs (28 atoms): 9 to 25 s each on 4 vCPUs, summing to 86 s.", "VASP, BEEF-vdW relaxation in a fixed cell for the elastic constants, 7 runs (28 atoms, 60 k-points): from 3.1 min (2 steps) to 12 min (5 steps) on 32 vCPUs (AMD EPYC), summing to 57 min.", "Together these used 31 vCPU-hours."]}}